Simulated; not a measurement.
{"formula": "Cu5Sn2S7", "space_group": "Cc", "property": "relaxed structure and formation energy", "method": {"name": "r²SCAN", "program": "dft", "known_error": "On compounds other than oxides and halides in our tests, it missed measured formation enthalpies by 0.06 eV per atom and volumes by 1.6% on average. Its competing phases and elements may have used any of our builds. Put on one zero, their energies agreed within 0.13 meV per atom in nine of ten, but about one magnetic run in fifty ended in another state."}, "notes": ["A learned potential took the relaxation's first steps, and DFT finished it. No distortion of lower symmetry was looked for, except any that an order of spins or orbitals brings, so the crystal may be unstable against one.", "The values with spin–orbit coupling rest on a further run, with no atom moved. All the others leave it out.", "The hull is built from a list of measured and predicted phases of these elements, in the same method. Most of those were relaxed by a learned potential and then loosely by DFT, which in a few left the potential's cell as it was.", "In our tests the cohesive energies of 22 transition metals missed by 0.4 eV per atom on average, and a compound carries its elements' errors in proportion.", "The states at the Fermi level are averaged over about 0.1 eV.", "A label such as Cu1 counts that element's sites, in the structure's order.", "The formation energy is relative to fcc Cu, grey Sn and orthorhombic S₈."], "values": {"formation_energy_eV_per_atom": -0.427, "energy_above_hull_meV_per_atom": 11, "cohesive_energy_eV_per_atom": 3.76, "band_gap_eV": 0.0, "states_at_fermi_level_per_eV_per_atom": 0.38, "unenhanced_sommerfeld_coefficient_mJ_per_K2_per_mol_of_atoms": 0.89, "density_g_per_cm3": 4.74, "volume_Å3_per_atom": 19.52, "magnetic_order": "none", "formation_energy_with_spin_orbit_eV_per_atom": -0.426, "band_gap_with_spin_orbit_eV": 0.0, "states_at_fermi_level_with_spin_orbit_per_eV_per_atom": 0.38, "dimensions_of_bonding": 3, "is_polar": true, "nearest_neighbours_Å": {"Cu–S": 2.27, "Sn–S": 2.42}, "neighbours": {"Cu1, Cu2, Cu3, Cu4 and Cu5": "4 S at 2.27 to 2.33 Å [CuS₄ tetrahedron, angles 102 to 117°]", "Sn1 and Sn2": "4 S at 2.42 to 2.51 Å [SnS₄ tetrahedron, angles 105 to 112°]", "S1": "2 Cu at 2.32 and 2.33 Å and 2 Sn at 2.51 Å", "S2, S3, S4, S5, S6 and S7": "3 Cu at 2.27 to 2.30 Å and 1 Sn at 2.42 to 2.44 Å"}, "shortest_distances_of_other_pairs_Å": {"Cu–Sn": 3.69, "Cu–Cu": 3.73}, "lowest_mixture_of_other_formulas": [{"formula": "Cu3SnS4", "space_group": "I-42m", "share_of_atoms": 0.952, "formation_energy_eV_per_atom": -0.435, "structure_is_from": "Alexandria"}, {"formula": "SnS", "space_group": "Pnma", "share_of_atoms": 0.048, "formation_energy_eV_per_atom": -0.488, "structure_is_from": "the Materials Project"}], "energy_above_that_mixture_meV_per_atom": 11}, "measured": ["Measured on Cu5Sn2S7 (C2): optical gap 1.45 eV (film, 298 K, slight Cu2-xS impurity, Tauc plot).", "Measured on Cu5Sn2S7 (phase not stated): optical gap 1.45 eV (film).", "Measured on Cu5Sn2S7 (C2): volume 19.59 Å³/atom (293 K, diffraction)."], "structure": {"cell": {"a": 16.946, "b": 6.56, "c": 9.842, "beta": 92.33}, "sites": [["Cu", "4a", 0, 0.1616, 0], ["Cu", "4a", 0.0732, 0.3243, 0.3551], ["Cu", "4a", 0.2153, 0.3343, 0.0663], ["Cu", "4a", 0.2872, 0.1664, 0.4236], ["Cu", "4a", 0.3571, 0.3329, 0.7808], ["Sn", "4a", 0.1483, 0.1573, 0.7034], ["Sn", "4a", 0.4241, 0.1663, 0.1317], ["S", "4a", 0.0354, 0.3404, 0.8082], ["S", "4a", 0.1046, 0.1868, 0.151], ["S", "4a", 0.1805, 0.343, 0.5], ["S", "4a", 0.2548, 0.166, 0.8771], ["S", "4a", 0.3147, 0.3433, 0.2304], ["S", "4a", 0.39, 0.1853, 0.5801], ["S", "4a", 0.4651, 0.3415, 0.9295]], "relaxed_in": "r²SCAN", "before_relaxation": {"source": "a guess, made by putting other elements into another crystal's structure, and relaxing or resizing it with learned potentials", "space_group": "Cc", "cell": {"a": 16.901, "b": 6.563, "c": 9.899, "beta": 92.44}, "sites": [["Cu", "4a", 0, 0.1608, 0], ["Cu", "4a", 0.0738, 0.3267, 0.3525], ["Cu", "4a", 0.216, 0.334, 0.0648], ["Cu", "4a", 0.2878, 0.1699, 0.424], ["Cu", "4a", 0.3577, 0.3342, 0.7825], ["Sn", "4a", 0.1491, 0.1568, 0.7035], ["Sn", "4a", 0.4247, 0.1653, 0.1315], ["S", "4a", 0.0357, 0.3386, 0.8084], ["S", "4a", 0.1053, 0.1867, 0.1508], ["S", "4a", 0.1804, 0.3425, 0.5008], ["S", "4a", 0.2553, 0.1647, 0.8769], ["S", "4a", 0.3155, 0.3422, 0.23], ["S", "4a", 0.3906, 0.1858, 0.5817], ["S", "4a", 0.4662, 0.3397, 0.9303]]}}, "notes_on_the_results": {"notes": ["Through their 4 S, Cu1 and Cu2 each share corners with 7 Cu (Cu–S–Cu 110 to 115°) and 5 Sn. Through their 4 S, Cu3 to Cu5 each share corners with 8 Cu (Cu–S–Cu 110 to 115°) and 4 Sn. Through its 4 S, each Sn shares corners with 11 Cu and 1 Sn (Sn–S–Sn 106°).", "Another structure of this formula, a measured one (COD 7246218) in space group C2, lies 8 meV per atom below the crystal. That structure has a formation energy of −0.436 eV per atom and 19.6 Å³ per atom, and is listed with 14 atoms in its primitive cell. On its own mesh of k-points, that structure's gap is zero in r²SCAN.", "The relaxed crystal is itself among the listed phases, one built by analogy with a form of Cu₅Si₂S₇.", "No lower state came from starting with parallel or opposed spins."]}, "run_times": {"relaxation_and_ground_state": ["The learned potential PET-MAD, first guess at the structure, which DFT may not use (28 atoms): 23 s on 4 vCPUs (AMD EPYC).", "r²SCAN single point, 15 runs: from 24 s to 1.9 min (both of those: 28 atoms, 72 k-points, spin-polarised, light settings) on 16 vCPUs, summing to 14 min.", "r²SCAN relaxation (28 atoms, 80 k-points, 4 steps): 92 s on 16 vCPUs (Intel Xeon).", "r²SCAN single point with band energies (28 atoms, 80 k-points, bands at 112 k-points): 61 s on 16 vCPUs (AMD EPYC).", "r²SCAN single point with density of states (28 atoms, 36 k-points, 288-point k-mesh for the density of states): 71 s on 16 vCPUs (Intel Xeon).", "r²SCAN+SOC single point with density of states (28 atoms, 36 k-points, 288-point k-mesh for the density of states): 92 s on 16 vCPUs (AMD EPYC).", "Together these used 5.1 vCPU-hours."]}}